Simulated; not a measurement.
{"material": "amorphous Ga₀.₆Ca₀.₄O₁.₁₁N₀.₁₂ on GaN", "family": "amorphous insulators on GaN and silicon carbide", "design": {"channel": "GaN", "host": "Ga", "guest": "Ca", "share": 0.4, "nitrogen": 0.1}, "what": "one cell of amorphous Ga₀.₆Ca₀.₄O₁.₁₁N₀.₁₂", "formula": "Ca22Ga33N7O61", "method": "Quenched from the melt with the learned potential PET-MAD, which also gave the vibrations, and relaxed with its cell in r²SCAN (our DFT code). The gap with vibrations is from one snapshot, so its difference from the gap at rest is noisy. A gap is at Γ. It passes over one filled level for every 20 anions, and up to as many empty ones that are spread over fewer than ten atoms. The optical permittivity is from r²SCAN in VASP.", "check_against_measurements": {"summary": "Barriers for holes were compared with 18 photoemission values from three groups, mostly of simple oxides on GaN. A change of insulator within one group's values was 0.63 eV off, against 1.03 eV for predicting no change, but among the metal oxides alone it was hardly better than predicting no change. Barriers for electrons failed the same check (1.6 eV off, no better than no change), and oxynitrides, the interface's own dipole and the other properties are unchecked.", "properties": {"barrier for holes": {"bar": "missed, with an error in a change of 0.63 eV, where 0.5 was allowed and predicting no change gives 1.03", "least_change_taken_as_resolved": "0.65 eV"}}, "failed": {"barrier for electrons": "an error in a change of 1.63 eV, against a bar of 0.50 and 1.60 for predicting no change"}}, "known_limit": "Against 12 measured cases on GaN and SiC, ten of this method's conduction edges were within about 0.8 eV, as often high as low. MgO's was about 3 eV too low, and that of an oxide of Al and Ti 1.5 eV too high. So a change in the barrier for electrons between insulators was no better than predicting none.", "caveats": ["By our own rule, a cell is partly crystallised if its cations' strongest Bragg peak is over half a perfect crystal's. Glassy ones have 0.15 to 0.4 of it, and some lie between.", "The hybrid's gaps of these glasses can miss those of real films by about 2 eV either way. Silica's is 9.9 eV against a measured 8.9 (Afanas'ev and Stesmans, 2000), and MgO's barriers on GaN are 2.3 eV for holes and 0.1 for electrons, against a measured 1.2 and 2.8 (Supardan and colleagues, 2019)."], "quench_ps": 13.8, "partly_crystallised": false, "density_g_cm3": 4.166, "optical_permittivity_zz": 3.479, "gap_ev": {"r2scan": 2.746, "hse06": 3.732, "dielectric_dependent_pbe0": 4.792, "dielectric_dependent_pbe0_with_vibrations": 4.609}, "cations": {"Ca": {"anions_around": 5.682, "median_bond_angstrom": 2.372}, "Ga": {"anions_around": 4.152, "median_bond_angstrom": 1.879}}, "largest_force_left_ev_angstrom": 0.055, "structure_from_learned_potential": {"lattice_angstrom": [[11.943, 0.0, 0.0], [0.0, 11.943, 0.0], [0.0, 0.0, 11.943]], "sites_fractional": [["Ca", 0.1742, 0.8244, 0.2359], ["O", 0.5031, 0.7715, 0.7408], ["Ga", 0.8283, 0.1733, 0.1493], ["O", 0.5936, 0.9873, 0.6082], ["Ga", 0.1077, 0.5157, 0.6114], ["Ca", 0.0787, 0.6018, 0.0935], ["O", 0.6974, 0.839, 0.8082], ["Ga", 0.1632, 0.7407, 0.8336], ["Ga", 0.155, 0.5887, 0.4043], ["Ga", 0.4635, 0.0682, 0.8768], ["Ga", 0.9528, 0.9627, 0.034], ["O", 0.5936, 0.7763, 0.0089], ["O", 0.4973, 0.2209, 0.9108], ["O", 0.9638, 0.5035, 0.6563], ["Ga", 0.4617, 0.4008, 0.3208], ["Ca", 0.7035, 0.4732, 0.8266], ["Ga", 0.7357, 0.7847, 0.4137], ["O", 0.2205, 0.4778, 0.7073], ["Ca", 0.7519, 0.0895, 0.6837], ["Ga", 0.4075, 0.3208, 0.8359], ["N", 0.2909, 0.806, 0.9082], ["Ga", 0.8647, 0.8143, 0.8155], ["O", 0.0744, 0.6318, 0.2873], ["O", 0.3545, 0.8831, 0.1886], ["O", 0.3886, 0.5837, 0.5719], ["Ga", 0.2257, 0.1503, 0.9471], ["O", 0.2217, 0.2142, 0.4161], ["Ga", 0.3225, 0.5965, 0.2416], ["O", 0.0263, 0.288, 0.2712], ["O", 0.8847, 0.9208, 0.701], ["Ga", 0.007, 0.9999, 0.7828], ["O", 0.3656, 0.4338, 0.9331], ["O", 0.4694, 0.6274, 0.1981], ["Ga", 0.3008, 0.7095, 0.5502], ["O", 0.856, 0.8607, 0.9709], ["O", 0.3554, 0.0692, 0.4956], ["O", 0.452, 0.2967, 0.4368], ["N", 0.1479, 0.4501, 0.4713], ["O", 0.9975, 0.2557, 0.5034], ["Ca", 0.592, 0.2137, 0.1623], ["Ga", 0.9198, 0.2253, 0.8988], ["O", 0.6863, 0.5452, 0.1502], ["O", 0.8644, 0.6942, 0.4323], ["Ga", 0.5981, 0.7292, 0.865], ["Ca", 0.0173, 0.8413, 0.545], ["Ga", 0.7689, 0.4165, 0.0876], ["Ga", 0.0992, 0.318, 0.403], ["Ca", 0.1761, 0.4146, 0.881], ["Ca", 0.4489, 0.801, 0.3311], ["Ga", 0.4057, 0.0224, 0.1492], ["O", 0.772, 0.3165, 0.204], ["O", 0.3942, 0.9966, 0.7535], ["Ga", 0.6481, 0.9907, 0.279], ["O", 0.7522, 0.2427, 0.5662], ["O", 0.2858, 0.684, 0.3721], ["Ca", 0.8291, 0.2314, 0.3939], ["O", 0.6175, 0.0617, 0.8526], ["O", 0.6826, 0.5035, 0.6373], ["Ga", 0.9977, 0.1047, 0.5469], ["Ca", 0.5658, 0.6189, 0.5356], ["O", 0.3154, 0.4523, 0.2925], ["O", 0.9272, 0.7126, 0.1527], ["O", 0.1802, 0.0142, 0.2884], ["O", 0.1149, 0.611, 0.8957], ["Ca", 0.8242, 0.6189, 0.6107], ["Ca", 0.3015, 0.3319, 0.1344], ["O", 0.6934, 0.7646, 0.5667], ["Ca", 0.9083, 0.3159, 0.6619], ["Ca", 0.3237, 0.4059, 0.5559], ["N", 0.1221, 0.008, 0.5608], ["O", 0.4878, 0.3673, 0.1757], ["O", 0.7256, 0.1356, 0.0381], ["O", 0.0032, 0.3364, 0.836], ["Ga", 0.8989, 0.9662, 0.3129], ["O", 0.3971, 0.1571, 0.2323], ["Ga", 0.229, 0.9369, 0.9615], ["O", 0.7214, 0.1266, 0.2759], ["Ga", 0.6268, 0.8543, 0.6717], ["Ca", 0.6041, 0.3487, 0.5666], ["N", 0.9381, 0.0482, 0.1741], ["Ga", 0.9455, 0.7182, 0.3014], ["Ga", 0.3674, 0.8454, 0.7729], ["O", 0.8387, 0.5094, 0.9875], ["O", 0.4056, 0.8253, 0.5184], ["Ca", 0.4064, 0.7575, 0.0604], ["O", 0.9432, 0.0674, 0.9135], ["Ca", 0.2511, 0.0954, 0.6852], ["Ca", 0.7821, 0.6858, 0.0527], ["O", 0.0093, 0.8559, 0.3473], ["Ca", 0.5222, 0.4897, 0.0378], ["N", 0.7629, 0.8859, 0.3004], ["Ca", 0.958, 0.5303, 0.8466], ["O", 0.9169, 0.2697, 0.0495], ["O", 0.2662, 0.7493, 0.7013], ["O", 0.6563, 0.3601, 0.9861], ["O", 0.9612, 0.1277, 0.6972], ["Ga", 0.3735, 0.1771, 0.3817], ["O", 0.5607, 0.5821, 0.8701], ["O", 0.8363, 0.6638, 0.7995], ["Ga", 0.6047, 0.5832, 0.2707], ["O", 0.1609, 0.0351, 0.8483], ["O", 0.8958, 0.0523, 0.4433], ["O", 0.0424, 0.8375, 0.8089], ["O", 0.272, 0.238, 0.8268], ["Ga", 0.4731, 0.9669, 0.515], ["O", 0.5255, 0.9696, 0.3708], ["O", 0.1106, 0.9353, 0.0684], ["O", 0.5723, 0.4836, 0.3872], ["Ca", 0.3899, 0.5613, 0.7634], ["O", 0.5621, 0.0075, 0.1434], ["O", 0.6117, 0.7039, 0.3644], ["Ca", 0.6798, 0.951, 0.9931], ["O", 0.1369, 0.6716, 0.5415], ["Ga", 0.1944, 0.054, 0.4338], ["O", 0.1355, 0.4254, 0.0744], ["Ga", 0.1012, 0.0748, 0.1708], ["O", 0.2499, 0.67, 0.1322], ["Ga", 0.6624, 0.2115, 0.9168], ["Ga", 0.0524, 0.3065, 0.1193], ["N", 0.3498, 0.0461, 0.9947], ["O", 0.455, 0.3704, 0.6999], ["N", 0.1598, 0.1911, 0.0826], ["O", 0.7812, 0.2458, 0.8188]]}, "structure_after_r2scan": {"lattice_angstrom": [[11.967, 0.061, -0.075], [0.061, 12.066, 0.05], [-0.075, 0.05, 11.75]], "sites_fractional": [["Ca", 0.1762, 0.8258, 0.237], ["O", 0.5029, 0.7738, 0.741], ["Ga", 0.8286, 0.1724, 0.1484], ["O", 0.5937, 0.9872, 0.6081], ["Ga", 0.1076, 0.5156, 0.6123], ["Ca", 0.0807, 0.6043, 0.0918], ["O", 0.6979, 0.8355, 0.812], ["Ga", 0.1629, 0.7418, 0.8313], ["Ga", 0.156, 0.5877, 0.4044], ["Ga", 0.4622, 0.066, 0.8777], ["Ga", 0.9525, 0.9641, 0.0359], ["O", 0.594, 0.7756, 0.0128], ["O", 0.4966, 0.2166, 0.9142], ["O", 0.9647, 0.5016, 0.6561], ["Ga", 0.4612, 0.4011, 0.3227], ["Ca", 0.6966, 0.4658, 0.8268], ["Ga", 0.7373, 0.7857, 0.4142], ["O", 0.2228, 0.4757, 0.7084], ["Ca", 0.7537, 0.0894, 0.6742], ["Ga", 0.4083, 0.3202, 0.8405], ["N", 0.2895, 0.8077, 0.9072], ["Ga", 0.8663, 0.8177, 0.8156], ["O", 0.0768, 0.6358, 0.2861], ["O", 0.3555, 0.8822, 0.1888], ["O", 0.39, 0.5835, 0.5744], ["Ga", 0.2255, 0.15, 0.9467], ["O", 0.2208, 0.2143, 0.4181], ["Ga", 0.3235, 0.5974, 0.2422], ["O", 0.0243, 0.2909, 0.2699], ["O", 0.8812, 0.926, 0.7014], ["Ga", 0.0064, 0.002, 0.782], ["O", 0.3636, 0.4296, 0.9403], ["O", 0.4702, 0.6249, 0.1987], ["Ga", 0.3022, 0.7086, 0.5482], ["O", 0.8583, 0.8622, 0.9725], ["O", 0.3561, 0.0684, 0.4945], ["O", 0.4498, 0.2971, 0.4397], ["N", 0.1487, 0.4496, 0.4713], ["O", 0.9976, 0.2562, 0.5024], ["Ca", 0.5898, 0.2111, 0.1586], ["Ga", 0.9186, 0.2232, 0.8956], ["O", 0.6868, 0.5412, 0.152], ["O", 0.8678, 0.6975, 0.4339], ["Ga", 0.5963, 0.7292, 0.867], ["Ca", 0.0195, 0.8425, 0.5498], ["Ga", 0.7669, 0.4128, 0.0869], ["Ga", 0.0989, 0.3196, 0.4031], ["Ca", 0.1743, 0.4115, 0.8797], ["Ca", 0.4529, 0.7986, 0.331], ["Ga", 0.4051, 0.0214, 0.1512], ["O", 0.7719, 0.3134, 0.2049], ["O", 0.3922, 0.996, 0.7518], ["Ga", 0.6484, 0.9908, 0.2785], ["O", 0.7511, 0.2452, 0.562], ["O", 0.2873, 0.6838, 0.3738], ["Ca", 0.8283, 0.2324, 0.3907], ["O", 0.6152, 0.0589, 0.8511], ["O", 0.687, 0.5031, 0.6378], ["Ga", 0.9986, 0.1064, 0.5458], ["Ca", 0.5671, 0.6206, 0.5409], ["O", 0.3156, 0.4541, 0.2917], ["O", 0.9265, 0.7112, 0.15], ["O", 0.1843, 0.0141, 0.2881], ["O", 0.1152, 0.6118, 0.891], ["Ca", 0.8268, 0.6198, 0.6109], ["Ca", 0.3012, 0.3345, 0.1311], ["O", 0.6932, 0.7653, 0.5683], ["Ca", 0.9054, 0.3179, 0.659], ["Ca", 0.3254, 0.4073, 0.5584], ["N", 0.1221, 0.0092, 0.5615], ["O", 0.4878, 0.3648, 0.1775], ["O", 0.7266, 0.132, 0.037], ["O", 0.0018, 0.3345, 0.8348], ["Ga", 0.8988, 0.9671, 0.3148], ["O", 0.3977, 0.1565, 0.2325], ["Ga", 0.2287, 0.9376, 0.9607], ["O", 0.7199, 0.1251, 0.2757], ["Ga", 0.6275, 0.8554, 0.6735], ["Ca", 0.6051, 0.3522, 0.565], ["N", 0.9396, 0.05, 0.1757], ["Ga", 0.9471, 0.7212, 0.3009], ["Ga", 0.366, 0.8462, 0.7704], ["O", 0.8311, 0.506, 0.9832], ["O", 0.405, 0.8254, 0.5179], ["Ca", 0.4074, 0.7581, 0.06], ["O", 0.9434, 0.0677, 0.914], ["Ca", 0.2501, 0.0991, 0.6845], ["Ca", 0.7807, 0.6822, 0.0508], ["O", 0.011, 0.8571, 0.3475], ["Ca", 0.5224, 0.4884, 0.0411], ["N", 0.7643, 0.8868, 0.2994], ["Ca", 0.9564, 0.5291, 0.8479], ["O", 0.9148, 0.2691, 0.0476], ["O", 0.2661, 0.7502, 0.6986], ["O", 0.6526, 0.3553, 0.9868], ["O", 0.9598, 0.1299, 0.6963], ["Ga", 0.3717, 0.1794, 0.3823], ["O", 0.5589, 0.5834, 0.8721], ["O", 0.846, 0.6691, 0.798], ["Ga", 0.6065, 0.581, 0.2733], ["O", 0.1599, 0.0375, 0.8466], ["O", 0.8928, 0.0531, 0.446], ["O", 0.0439, 0.8403, 0.8029], ["O", 0.2732, 0.2395, 0.8266], ["Ga", 0.4723, 0.9653, 0.5143], ["O", 0.5271, 0.9642, 0.3697], ["O", 0.1111, 0.9371, 0.0689], ["O", 0.5702, 0.4833, 0.3917], ["Ca", 0.3862, 0.5619, 0.7682], ["O", 0.5607, 0.0083, 0.1406], ["O", 0.6163, 0.7014, 0.3649], ["Ca", 0.6807, 0.9486, 0.9942], ["O", 0.1362, 0.669, 0.542], ["Ga", 0.1967, 0.0546, 0.4347], ["O", 0.1308, 0.4267, 0.0719], ["Ga", 0.1021, 0.0757, 0.17], ["O", 0.251, 0.6718, 0.1304], ["Ga", 0.6614, 0.2065, 0.914], ["Ga", 0.0508, 0.307, 0.1165], ["N", 0.3477, 0.0454, 0.9946], ["O", 0.4604, 0.3757, 0.7071], ["N", 0.1591, 0.193, 0.0821], ["O", 0.7779, 0.2453, 0.8163]]}, "run_times": ["r²SCAN and HSE06 on the channel's crystal in our DFT code (4 atoms): 11 s on 16 vCPUs (Intel Xeon).", "melt, quench and vibrations of the glass with PET-MAD, 6 runs (123 atoms): 1,200 to 4,309 s each on 4 vCPUs (AMD EPYC, Intel Xeon).", "r²SCAN relaxation of the glass in our DFT code, 6 runs (123 atoms): 210 to 453 s each on 16 vCPUs (AMD EPYC, Intel Xeon).", "levels of the glass in our DFT code, once with HSE06 and twice with dielectric-dependent PBE0, 6 runs (123 atoms): 663 to 2,049 s each on 16 vCPUs (Intel Xeon).", "melt and quench of the insulator on the channel with PET-MAD, 10 runs (304 atoms): 701 to 2,039 s each on 16 vCPUs (AMD EPYC, Intel Xeon).", "r²SCAN relaxation of the stack in our DFT code, 10 runs (394 atoms): 457 to 940 s each on 16 vCPUs (Intel Xeon)."]}